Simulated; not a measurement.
{"formula": "CuInO2", "space_group": "R-3m", "property": "lattice thermal conductivity", "of": {"temperature_K": 300}, "method": {"name": "the phonons' Boltzmann equation with three-phonon, four-phonon and isotope scattering, and wave-like tunnelling between branches, on forces from r²SCAN", "program": "The DFT code, phono3py 4.13 and FourPhonon 1.3, with our own scripts for the force constants", "known_error": "In our test of r²SCAN near 300 K on 44 crystals that are bonded in three dimensions, it lay typically 13% above single crystals' measured values and 50% above polycrystals', and one in ten was off by a factor of 2."}, "notes": ["The crystal is taken as perfectly ordered, and any mixing of its elements on one kind of site, as in a solid solution, would usually lower the conductivity, and greatly if their masses differ widely.", "The conductivity is a mean over directions, for the perfect lattice as it is at 0 K, whether or not that survives to this temperature.", "The force constants were fitted to the forces in 108 randomly displaced supercells, with Born charges found by perturbation theory with r²SCAN.", "The strongest bonds set the cubic forces' share, which says little of a loosely held atom.", "The carriers' medians are weighted by the heat that each mode carries, and that of the free path needn't be the product of the other two. These medians follow whichever modes still carry the heat, so more scattering can raise them.", "Branches are counted from the lowest at each wavevector.", "The phonons' mesh has 3,969 wavevectors, and a listed mode's share of the heat is that of all its equivalent wavevectors together. The modes nearest Γ also stand for the longer waves that the mesh misses, so their shares, and those of the lowest frequencies, depend on the mesh.", "The grains' walls are taken to scatter every phonon.", "Wavevectors q are in the reciprocal axes of the conventional cell.", "The remaining notes are on the crystal's structure and ground state.", "r²SCAN binds monovalent Cu in oxides too weakly against divalent Cu and the metal, by about 0.1 eV for each Cu atom in our test against measurement. So it makes Cu₂O unstable against CuO and Cu, though the real one is stable.", "r²SCAN puts Cu's and Ag's filled d levels too high, so such a compound's gap is typically 0.8 to 1.5 eV too narrow, and can close."], "values": {"conductivity_W_per_m_K": 30, "conductivity_by_axis_W_per_m_K": {"a": 26, "b": 26, "c": 37}, "isotopically_pure_conductivity_W_per_m_K": 31, "conductivity_in_100_nm_grains_W_per_m_K": 14, "lattice_thermal_diffusivity_mm2_per_s": 12, "isochoric_heat_capacity_MJ_per_m3_K": 2.44, "heat_carriers": {"median_free_path_nm": 150, "median_speed_km_per_s": 2.8, "median_lifetime_ps": 43, "percent_of_heat_capacity_that_carries_half_the_heat": 1.3}, "frequency_below_which_heat_is_carried_cm-1": {"50%": 61, "90%": 150}, "percent_of_heat_by_frequency_cm-1": {"0 to 20": 8, "20 to 40": 19, "40 to 60": 22, "60 to 80": 19, "80 to 100": 10, "100 to 120": 5, "120 to 140": 4, "140 to 160": 3, "160 to 180": 3, "180 to 200": 2, "over 200": 5}, "percent_of_heat_by_branch": {"1": 29, "2": 27, "3": 27, "4": 5, "5": 8, "6": 1, "7 to 12": 3}, "modes_that_carry_the_most_heat": [{"branch": 3, "at": "q = (1/21, 0, 0)", "equivalent_wavevectors": 6, "frequency_cm-1": 30, "speed_km_per_s": 5.2, "lifetime_ps": 270, "percent_of_heat": 4.7}, {"branch": 2, "at": "q = (1/21, 0, 0)", "equivalent_wavevectors": 6, "frequency_cm-1": 16, "speed_km_per_s": 2.9, "lifetime_ps": 470, "percent_of_heat": 2.4}, {"branch": 3, "at": "q = (0, 1/21, 1/3)", "equivalent_wavevectors": 6, "frequency_cm-1": 51, "speed_km_per_s": 6.6, "lifetime_ps": 74, "percent_of_heat": 2.0}, {"branch": 3, "at": "q = (1/21, 0, 1/3)", "equivalent_wavevectors": 6, "frequency_cm-1": 51, "speed_km_per_s": 6.6, "lifetime_ps": 73, "percent_of_heat": 2.0}, {"branch": 1, "at": "q = (1/21, 0, 0)", "equivalent_wavevectors": 6, "frequency_cm-1": 10, "speed_km_per_s": 1.8, "lifetime_ps": 960, "percent_of_heat": 1.9}, {"branch": 2, "at": "q = (1/21, 0, 1/3)", "equivalent_wavevectors": 6, "frequency_cm-1": 27, "speed_km_per_s": 3.6, "lifetime_ps": 240, "percent_of_heat": 1.9}, {"branch": 3, "at": "q = (1/21, 1/21, 1/3)", "equivalent_wavevectors": 12, "frequency_cm-1": 62, "speed_km_per_s": 5.3, "lifetime_ps": 66, "percent_of_heat": 1.8}, {"branch": 2, "at": "q = (0, 1/21, 1/3)", "equivalent_wavevectors": 6, "frequency_cm-1": 27, "speed_km_per_s": 3.5, "lifetime_ps": 200, "percent_of_heat": 1.6}], "heat_capacity_weighted_anharmonic_linewidth_percent_of_frequency": 1.1, "cubic_forces_at_classical_thermal_displacements_percent_of_harmonic": 19, "four_phonon_percent_of_heat_carrying_phonons_scattering": 10, "tunnelling_percent_of_conductivity": 0}, "structure": {"cell": {"a": 3.307, "c": 17.317}, "sites": [["Cu", "3a", 0, 0, 0], ["In", "3b", 0, 0, 0.5], ["O", "6c", 0, 0, 0.1056]], "relaxed_in": "r²SCAN", "starting_structure": "a measured one from the Crystallography Open Database"}, "ground_state": {"method": "r²SCAN", "program": "dft", "energy_above_hull_meV_per_atom": 21, "magnetic_order": "none"}, "notes_on_the_results": {"notes": ["The conductivity would be 12% higher without four-phonon scattering, and unchanged in the relaxation-time approximation.", "Our own correction for the longest sound waves, which phono3py's mesh samples poorly, gives 9% of the conductivity.", "A separate calculation of its harmonic spectrum, by frozen waves, found no imaginary mode at its own wavevectors."]}, "run_times": {"this_property": ["Drawing of randomly displaced supercells: 1 s on 4 vCPUs (AMD EPYC).", "r²SCAN single point, 108 runs: from 13 s (20 atoms, 18 k-points) to 72 s (32 atoms, 18 k-points) on 4 vCPUs, summing to 61 min.", "r²SCAN single point, 4 runs (32 atoms): from 15 s (36 k-points) to 33 s (32 k-points) on 16 vCPUs, summing to 92 s.", "r²SCAN DFPT permittivity and Born charges with their ground state (4 atoms, 500 k-points, 600-point k-mesh for the field's response in a reduced basis): 69 s on 4 vCPUs (AMD EPYC).", "phono3py and FourPhonon, phonon Boltzmann transport with three-phonon scattering and randomly sampled four-phonon processes, after a fit of force constants to given forces (4 atoms, 3,969 three-phonon q-points): 3.1 min on 16 vCPUs (Intel Xeon).", "Together these used 5.4 vCPU-hours."]}}